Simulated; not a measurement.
{"material": "P6₃/mcm Hf₅Ge₃(10-10) on Pm-3m ScAl₃(110)", "family": "joints between two conductors", "design": {"substrate": "ScAl3", "film": "Hf5Ge3", "fit": 1}, "method": "One abrupt interface between two stoichiometric slabs in vacuum, at 0 K, with the film strained to the substrate. Indices are on the axes of each space group's standard setting. Each crystal was relaxed beforehand in r²SCAN+rVV10 in VASP. The learned potential PET-MAD ranked its faces and endings, and with D3 chose the arrangement, and but for magnetic metals and some other magnets set the film's thinning and inner displacements and each slab's far face, which DFT holds as they are. r²SCAN+rVV10 in our DFT code (PAW, 480 eV, dipole correction) relaxed up to 6 Å on each side of the interface, and the same atoms of each slab alone, for up to three pairs of endings. The values are those of the pair with the highest work of separation less the cost of its two cuts, which is the potential's less what the bare slabs gain in DFT.", "check_against_measurements": {"summary": "The works were compared with published values for 30 pairs. The 6 pairs of solid elements, whose values rest on estimated surface energies, were 0.27 J/m² off (root mean square), but the 24 of a metal on a carbide, nitride or boride, mostly measured as liquid drops and then raised by 28% (the median by which the solid metals' calculated surface energies exceed their liquids' measured surface tensions), were 1.3 J/m² too high on average, and their differences hardly beat predicting none (1.15 against 1.26 J/m²). The work functions of 41 faces, nearly all of elements, were 0.31 eV off, and 0.11 eV too low on average. Works between other compounds, and the distance, are unchecked. About a fifth of the library was added after this comparison: most of its magnets, ordered alloys and semimetals, every crystal of over 24 atoms, and those with Pr, Nd or a noble gas.", "properties": {"work of separation": {"bar": "missed, with an error in a change of 1.18 J/m², against a bar of 0.45 and 1.44 for predicting no change", "least_change_taken_as_resolved": "1.45 J/m²"}, "contact potential": {"bar": "missed, with an error in a change of 0.41 eV, against a bar of 0.30 and 0.82 for predicting no change", "least_change_taken_as_resolved": "0.45 eV"}}}, "warnings": ["Nothing tests how far the two crystals would react in time, or whether this interface could be grown. Other faces, endings or oxygen contents can give very different values."], "substrate": {"formula": "ScAl3", "space_group": "Pm-3m", "lattice_lengths_A": [4.079, 4.079, 4.079], "face": "(110)", "cells_in_the_ending": 1, "outer_planes_before_relaxing": "Al₂, ScAl at 1.4 Å, Al₂ at 2.9 Å", "on_the_relaxed_bare_face": "each element's outermost atom lies at a depth of 0.0 Å for Al and 1.4 Å for Sc", "bare_work_function_eV": 4.1}, "film": {"formula": "Hf5Ge3", "space_group": "P6_3/mcm", "lattice_lengths_A": [7.929, 7.929, 5.502], "face": "(10-10)", "cells_in_the_ending": 1, "outer_planes_before_relaxing": "Hf₂Ge₂, Hf₂ at 1.7 Å, Hf₂ at 2.3 Å, Ge₂ at 2.7 Å", "on_the_relaxed_bare_face": "each element's outermost atom lies at a depth of 0.0 Å for Ge and 0.1 Å for Hf", "note": "The lattice lengths are the unstrained crystal's, and the bare levels the strained film's.", "bare_work_function_eV": 3.85}, "fit": "1 cell of Hf₅Ge₃(10-10) on 2 of ScAl₃(110), with [0001] along [1-10], in 47.1 Å² and 64 atoms; the film is strained by +4.9% and +2.9% in the plane and −2.3% along its normal", "values": {"work_of_separation_J_per_m2": 3.11, "shortest_distance_across_A": 2.55, "contact_potential_eV": -0.25}, "standard_errors": {"work_of_separation_J_per_m2": 0.06, "contact_potential_eV": 0.18, "shortest_distance_across_A": 0.02}, "definitions": {"work_of_separation_J_per_m2": "The energy to part the interface into two relaxed slabs, with the film still strained.", "shortest_distance_across_A": "The shortest distance between an atom of the substrate and one of the film.", "contact_potential_eV": "The film's work function less the substrate's, on the bare faces that join.", "standard_errors": "Rough allowances for tied endings, a field in a slab, charge in r²SCAN's bands or a semimetal's gap on the k-mesh. They aren't statistical, and leave out the method's own error."}, "search": ["the learned potential PET-MAD, with D3's dispersion, relaxed 48 placings of 6 pairs of endings, and has a work of separation of 3.27 J/m² for this one", "ScAl₃ ends, before relaxing and in one cell of its face, in Al₂, ScAl at 1.4 Å, Al₂ at 2.9 Å", "Hf₅Ge₃ ends, before relaxing and in one cell of its face, in Hf₂Ge₂, Hf₂ at 1.7 Å, Hf₂ at 2.3 Å, Ge₂ at 2.7 Å"], "other_endings": ["in the same DFT with ScAl₃ ending in ScAl, Al₂ at 1.4 Å, ScAl at 2.9 Å and Hf₅Ge₃ ending in Hf₂, Hf₂ at 0.6 Å, Ge₂ at 0.9 Å, Ge₂ at 2.5 Å, which ranks 0.06 J/m² behind: contact potential +0.11 eV and work of separation 3.08 J/m², with a bare work function of 3.59 eV for ScAl₃, a bare work function of 3.70 eV for Hf₅Ge₃ and Ge–Al nearest across (its joined cell's furthest atom, of Al, moved 1.71 Å; less sure, for a rearranged joined cell)", "in the same DFT with Hf₅Ge₃ ending in Hf₂, Hf₂ at 0.6 Å, Ge₂ at 0.9 Å, Ge₂ at 2.5 Å, which ranks 0.15 J/m² behind: contact potential −0.39 eV and work of separation 2.99 J/m², with a bare work function of 3.70 eV for Hf₅Ge₃ and Ge–Al nearest across (its joined cell's furthest atom, of Hf, moved 0.48 Å)", "another pair of endings ties with the first, in this ranking or in the potential's alone, so its values could have come first"], "bonding": "shortest distance across 2.55 Å (Ge–Al, the film's atom first); contacts within 1.17 times their covalent radii and 0.7 Å of both atoms' shortest: Ge–Al 8.5 per nm² at 2.55–2.62 Å, Hf–Al 27.6 per nm² at 2.82–3.15 Å, Ge–Sc 2.1 per nm² at 3.00 Å, Hf–Sc 2.1 per nm² at 3.12 Å", "structure": {"cell_A": [[0.0, 5.769, 0.0], [-8.159, 0.0, 0.0], [0.0, 0.0, 38.4]], "symbols": "Sc Al Al Al Sc Al Al Al Sc Al Al Al Sc Al Al Al Sc Al Al Al Sc Al Al Al Sc Al Al Al Sc Al Al Al Hf Hf Hf Hf Ge Ge Ge Ge Hf Hf Hf Hf Hf Hf Ge Ge Hf Hf Hf Hf Ge Ge Ge Ge Hf Hf Hf Hf Hf Hf Ge Ge", "substrate_atoms": 32, "positions_from_the_learned_potential_A": [[-4.08, 0.01, 7.61], [-4.08, 2.89, 7.65], [-2.04, 1.46, 9.02], [-2.04, 4.32, 9.02], [-4.08, 2.89, 10.58], [-4.08, 0.0, 10.51], [-2.04, 4.34, 11.96], [-2.04, 1.44, 11.96], [-4.1, 5.77, 13.41], [-4.07, 2.88, 13.41], [-2.02, 1.45, 14.82], [-2.02, 4.32, 14.82], [-4.16, 2.89, 16.23], [-4.22, 5.77, 16.37], [-2.1, 4.37, 17.46], [-2.1, 1.4, 17.45], [-0.0, 0.01, 7.61], [-8.16, 2.89, 7.65], [-6.12, 1.46, 9.02], [-6.12, 4.32, 9.02], [-0.0, 2.89, 10.58], [-0.0, 0.0, 10.51], [-6.12, 4.34, 11.96], [-6.12, 1.44, 11.96], [-8.15, 0.0, 13.42], [-0.01, 2.88, 13.45], [-6.13, 1.45, 14.86], [-6.13, 4.32, 14.86], [-8.05, 2.88, 16.43], [-8.04, 5.77, 16.34], [-5.97, 4.36, 18.13], [-5.97, 1.41, 18.13], [-7.17, 2.89, 30.78], [-4.82, 0.0, 30.79], [-1.91, 4.33, 30.36], [-1.92, 1.44, 30.35], [-7.57, 0.01, 30.33], [-4.41, 2.89, 30.33], [-0.36, 2.89, 28.47], [-3.47, 5.76, 28.47], [-6.0, 4.33, 28.25], [-6.0, 1.44, 28.26], [-0.87, 0.01, 27.63], [-2.97, 2.88, 27.63], [-7.95, 2.9, 25.91], [-4.04, 5.75, 25.92], [-5.08, 2.87, 25.91], [-6.91, 0.02, 25.91], [-2.91, 2.87, 24.25], [-0.92, 0.01, 24.25], [-6.01, 4.33, 23.65], [-6.01, 1.44, 23.64], [-3.53, 5.76, 23.26], [-0.29, 2.89, 23.26], [-4.38, 2.88, 21.89], [-7.63, 5.76, 21.82], [-1.91, 4.32, 21.46], [-1.9, 1.45, 21.47], [-5.14, 5.77, 20.8], [-6.9, 2.89, 20.78], [-3.81, 2.88, 19.29], [-0.1, 5.77, 19.16], [-0.91, 2.88, 19.25], [-2.95, 0.0, 19.39]], "relaxed_positions_A": [[-4.08, 0.01, 7.61], [-4.08, 2.89, 7.65], [-2.04, 1.46, 9.02], [-2.04, 4.32, 9.02], [-4.08, 2.89, 10.58], [-4.08, 0.0, 10.51], [-2.04, 4.34, 11.96], [-2.04, 1.44, 11.96], [-4.09, 5.77, 13.42], [-4.07, 2.89, 13.42], [-2.01, 1.44, 14.85], [-2.01, 4.33, 14.85], [-4.15, 2.88, 16.24], [-4.25, 5.77, 16.37], [-2.11, 4.35, 17.5], [-2.11, 1.41, 17.5], [-0.0, 0.01, 7.61], [-8.16, 2.89, 7.65], [-6.12, 1.46, 9.02], [-6.12, 4.32, 9.02], [-0.0, 2.89, 10.58], [-0.0, 0.0, 10.51], [-6.12, 4.34, 11.96], [-6.12, 1.44, 11.96], [-8.15, 0.0, 13.44], [-0.0, 2.89, 13.47], [-6.14, 1.45, 14.87], [-6.14, 4.32, 14.87], [-8.06, 2.88, 16.48], [-8.02, 5.77, 16.39], [-5.97, 4.37, 18.17], [-5.97, 1.4, 18.17], [-7.17, 2.89, 30.83], [-4.81, 0.0, 30.83], [-1.91, 4.33, 30.4], [-1.91, 1.44, 30.4], [-7.57, 0.01, 30.37], [-4.41, 2.89, 30.37], [-0.36, 2.89, 28.52], [-3.46, 5.76, 28.52], [-5.99, 4.33, 28.3], [-5.99, 1.44, 28.3], [-0.86, 0.01, 27.68], [-2.96, 2.88, 27.68], [-7.94, 2.9, 25.96], [-4.03, 5.75, 25.96], [-5.08, 2.87, 25.96], [-6.9, 0.02, 25.96], [-2.9, 2.87, 24.29], [-0.91, 0.01, 24.3], [-6.0, 4.33, 23.7], [-6.0, 1.44, 23.69], [-3.54, 5.76, 23.31], [-0.28, 2.89, 23.3], [-4.37, 2.89, 21.94], [-7.62, 5.77, 21.87], [-1.9, 4.32, 21.52], [-1.9, 1.45, 21.52], [-5.12, 5.77, 20.84], [-6.88, 2.89, 20.78], [-3.83, 2.88, 19.34], [-0.11, 5.77, 19.2], [-0.91, 2.88, 19.31], [-2.94, -0.0, 19.45]], "largest_force_eV_per_A": 0.008}, "run_times": ["structure search with the learned potential PET-MAD and D3 (64 atoms): 217 s on 16 vCPUs (AMD EPYC).", "r²SCAN+rVV10 relaxation of a slab in our DFT code, 7 runs (32 to 64 atoms): 32 to 235 s each on 16 vCPUs (AMD EPYC, Intel Xeon).", "r²SCAN+rVV10 single point of a slab in our DFT code, 7 runs (32 to 64 atoms): 16 to 177 s each on 16 vCPUs (AMD EPYC)."]}